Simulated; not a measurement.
{"formula": "La3YCu2O8", "space_group": "P4mm", "property": "magnetic ground state among collinear orders", "method": {"name": "r²SCAN+U (U = 3 eV on Cu)", "program": "dft", "known_error": "It can choose the wrong order, or give one to a crystal that really has none, and on three antiferromagnets of divalent Cu in our tests, r²SCAN with a U made the strongest coupling 1.3 to 1.9 times the measured one. Its competing phases and elements may have used one too. Put on one zero, their energies agreed within 0.13 meV per atom in nine of ten, but about one magnetic run in fifty ended in another state."}, "notes": ["The moments are spins alone, and a site's is that within a sphere whose radius is about 0.4 of its atom's shortest bond.", "A label such as Cu1 counts that element's sites, in the structure's order.", "In our tests on ten oxides and oxychlorides of divalent Cu, the gap in r²SCAN with a U missed measured ones by 0.4 eV on average, and was from 1.0 too narrow to 0.4 too wide."], "caution": "Some of these results are doubtful; see the notes after them.", "structure": {"cell": {"a": 3.96, "c": 12.367}, "sites": [["La", "1a", 0, 0, 0], ["La", "1a", 0, 0, 0.3033], ["La", "1b", 0.5, 0.5, 0.5125], ["Y", "1b", 0.5, 0.5, 0.8046], ["Cu", "1a", 0, 0, 0.6673], ["Cu", "1b", 0.5, 0.5, 0.1518], ["O", "2c", 0.5, 0, 0.1514], ["O", "2c", 0.5, 0, 0.4077], ["O", "2c", 0.5, 0, 0.6648], ["O", "2c", 0.5, 0, 0.8952]], "relaxed_in": "r²SCAN+U (U = 3 eV on Cu)", "starting_structure": "a guess, made by putting other elements into another crystal's structure, and relaxing or resizing it with learned potentials"}, "values": {"magnetic_order": "antiferromagnetic", "kind_of_order_is_decided_in_this_method": true, "net_moment_μB_per_formula_unit": 0.0, "site_moments_μB": {"Cu1": [0.57, -0.57], "Cu2": [0.55, -0.55]}, "list_of_orders": [{"order": "the ground state's order (spins opposed in all of the Cu1–Cu1 pairs at 3.96 Å, all of the Cu2–Cu2 pairs at 3.96 Å, half of the Cu1–Cu2 pairs at 6.61 Å and half at 6.97 Å)", "energy_meV_per_magnetic_atom": -160}, {"order": "spins opposed in half of the Cu1–Cu1 pairs at 3.96 Å, all of the Cu2–Cu2 pairs at 3.96 Å, half of the Cu1–Cu2 pairs at 6.61 Å and half at 6.97 Å", "energy_meV_per_magnetic_atom": -112}, {"order": "spins opposed in all of the Cu1–Cu1 pairs at 3.96 Å, none of the Cu2–Cu2 pairs at 3.96 Å, half of the Cu1–Cu2 pairs at 6.61 Å and half at 6.97 Å", "energy_meV_per_magnetic_atom": -80}, {"order": "parallel spins (0.4 μB on Cu)", "energy_meV_per_magnetic_atom": 0}]}, "ground_state": {"method": "r²SCAN+U", "program": "dft", "energy_above_hull_meV_per_atom": 18}, "notes_on_the_results": {"notes": ["By their coarse meshes of k-points, the list's energies can be several meV off.", "Spins are opposed in all of the Cu1–Cu1 pairs at 3.96 Å and in all of the Cu2–Cu2 pairs at 3.96 Å. The spins form alternating (110) layers, 2.8 Å apart. The pairs that O bridges at over 140° are Cu–O–Cu at 3.96 Å (178 to 180°), all opposed.", "This is the lowest state found from nine collinear starts. The list's distances and energies, per Cu, are from rougher runs with fewer k-points, on the structure relaxed from parallel spins. With the two compared states relaxed and with the full k-points, this state lies 156 meV per Cu below parallel spins. The list leaves out further states, from −63 up. In the list, the states at −80 and 0 are metals.", "The electrons with a U may settle in several states, and this is the lowest that a search found in this cell."]}}